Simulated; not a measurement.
{"molecule": "Sn(OH)(acac)", "what": "The cross section and rate for the ionisation of (acetylacetonato)(hydroxo)tin by electrons, with its polarisability, in the gas", "formula": "C5H8O3Sn", "ligands": {"OH": "hydroxo", "acac": "acetylacetonato"}, "about": "Each species is calculated as one molecule in vacuum, in its lowest form found. Molecules are chosen to fill series, and some have never been made.", "series": ["The ions of M(OH)(acac), in the gas", "The ions of Sn(OH)X, in the gas", "The ions of Sn(OH)₂₋ₙ(acac)ₙ, in the gas"], "method": {"structure": "The lowest form found of the neutral, a singlet, from starts that the learned potential OrbMol-v2 proposed. It was relaxed in ωB97X-D3(BJ), in PySCF.", "cross_section": "The binary-encounter-Bethe (BEB) model of Kim and Rudd (Phys. Rev. A 50, 3954), a formula with no fitted constant, on the binding and kinetic energies of Hartree–Fock orbitals from PySCF 2.15.1. Those are in def2-TZVP. The level with the largest share (90%) of the orbital that ωB97X-D3(BJ)'s ion lacks is moved to ωB97M-V's vertical ionisation energy, as is any that lies above that, and the others keep Hartree–Fock's energies, which are often too deep. The rates depend strongly on those levels, so they're rougher than the peak. It's the total over all the ions that a collision gives, but leaves out excitation followed by autoionisation. Orbitals of like energies are listed together. Atoms beyond Ne have that basis uncontracted, and SBKJC core potentials, after Huo and Kim (Chem. Phys. Lett. 319, 576). Ionisation from those cores is left out.", "on_G₀W₀'s_levels": "The same sum, on ωB97X-D3(BJ)'s orbitals in that basis, with their binding energies from PySCF's G₀W₀ (density-fitted, by analytic continuation), and with no level moved. Each estimates a band of the photoelectron spectrum, without spin–orbit coupling, though beyond about 20 eV a real band often breaks up into satellites. Levels that DFT puts deeper than 40 eV only keep DFT's energies, and are marked so. A level's make-up is Löwdin's, in the free atoms' orbitals.", "dipole_and_polarisability": "ωB97M-V without its VV10 term, in PySCF, with all electrons in x2c-TZVPPall and diffuse functions. The polarisability is the electronic part alone, from the dipole in small static fields."}, "checks_against_measurements": ["On 13 measured peak cross sections of main-group molecules (etchants, CO2 and halides of Si, Ga, Ge and Sn), BEB on Hartree–Fock's levels is off by a mean of 1.54 Å² (20.6%), and it misses the limits that were set beforehand (20% in values, 50% in their differences, and 85% of those with the right sign). Its mean signed error is -9.8%, and its largest is 3.71 Å². Its differences between related molecules are 38% off, and 10 of the 11 that are clearly not zero have the right sign. On those 13, BEB on G₀W₀'s levels is off by 22.7%, and misses the limits too. On 7 more (alcohols, oxides of nitrogen and C2H2), which are too few to judge, the two are off by 12.5% and 20.6%, or 16.1% and 19.5% with a rough value for SiMe4.", "The rates, and the cross sections away from the peak, aren't checked.", "On 240 measured photoelectron bands up to 20 eV, of 50 small closed-shell molecules with no metal (matched in order), G₀W₀ is off by a mean of 0.24 eV (1.6%) and at most 1.0 eV, which passes the limit of 3% that was set beforehand. On 58 measured first bands of closed shells, many with heavy atoms, G₀W₀ is off by a mean of 0.15 eV (1.3%) and at most 0.5 eV, which passes the limit of 3% that was set beforehand. Radicals' aren't checked.", "On 16 measured polarisabilities (of hydrides, halides, three metallocenes and OsO4), ωB97M-V is off by a mean of 0.31 Å³ (3.6%), which passes the limit of 6% that was set beforehand, as do its trends. It had no case like this one, so this counts as unchecked."], "vertical_ionisation_energy_eV": {"ωB97M-V": 8.97, "PBE0-D3(BJ)": 8.77, "r²SCAN-D4": 8.62, "B2GP-PLYP-D3(BJ)": 9.02}, "Hartree–Fock_orbitals_[binding_eV,kinetic_eV,electrons]": [[9.3, 22.1, 2], [9.7, 36.4, 2, "moved to the ionisation energy"], [12.0, 59.6, 2], [12.3, 57.2, 2], [12.7, 57.7, 2], [14.0, 50.2, 2], [14.3, 47.0, 2], [14.9, 39.2, 2], [15.2, 33.0, 2], [15.7, 29.0, 2], [16.0, 42.3, 2], [16.6, 31.6, 2], [16.8, 46.2, 2], [17.2, 38.1, 4], [18.6, 37.6, 2], [19.0, 48.7, 2], [21.1, 47.3, 2], [22.4, 46.9, 2], [26.4, 37.6, 2], [28.0, 40.2, 2], [29.4, 44.5, 2], [34.1, 71.6, 2], [37.9, 69.8, 4], [307.1, 435.9, 10], [559.0, 794.4, 6]], "BEB_cross_section_Å²": {"10 eV": 0.293, "12 eV": 1.01, "15 eV": 2.46, "20 eV": 6.01, "30 eV": 11.8, "50 eV": 17.1, "70 eV": 18.5, "100 eV": 18.3, "200 eV": 15.0, "500 eV": 8.97, "1000 eV": 5.49}, "its_peak": {"eV": 80, "Å²": 18.6}, "BEB_rate_coefficient_for_Maxwellian_electrons_m³_per_s": {"kT = 2 eV": {"value": 5.2e-16, "with_the_methods'_highest_and_lowest_ionisation_energies": [5.1e-16, 5.7e-16]}, "kT = 3 eV": {"value": 3.7e-15, "with_the_methods'_highest_and_lowest_ionisation_energies": [3.7e-15, 4e-15]}, "kT = 5 eV": {"value": 2.3e-14, "with_the_methods'_highest_and_lowest_ionisation_energies": [2.3e-14, 2.4e-14]}, "kT = 10 eV": {"value": 1.2e-13, "with_the_methods'_highest_and_lowest_ionisation_energies": [1.2e-13, 1.2e-13]}}, "on_G₀W₀'s_levels": {"G₀W₀_levels_[binding_eV,kinetic_eV,electrons,make-up]": [[9.2, 34.3, 2, "30% O 2p, 28% Sn 5s"], [9.3, 34.8, 2, "44% C 2p, 26% O 2p"], [10.3, 61.6, 2, "82% O 2p"], [10.7, 58.6, 2, "81% O 2p"], [11.1, 58.9, 2, "85% O 2p"], [12.4, 52.5, 2, "58% O 2p"], [12.9, 48.1, 2, "56% O 2p, 29% C 2p"], [13.6, 39.0, 2, "41% C 2p, 33% O 2p"], [14.0, 34.8, 2, "57% C 2p, 31% H 1s"], [14.6, 44.2, 2, "39% C 2p, 30% O 2p"], [14.7, 29.8, 2, "56% C 2p, 36% H 1s"], [15.0, 45.4, 2, "52% C 2p, 33% O 2p"], [15.3, 31.4, 2, "57% C 2p, 22% H 1s"], [15.7, 33.7, 2, "53% C 2p, 27% O 2p"], [15.8, 40.9, 2, "46% O 2p"], [16.6, 36.5, 2, "53% C 2p, 20% O 2p"], [16.9, 49.0, 2, "43% O 2p, 38% C 2p"], [18.7, 45.5, 2, "47% O 2p"], [19.7, 47.1, 2, "39% C 2p, 27% C 2s"], [23.0, 38.6, 2, "44% C 2s, 31% C 2p"], [24.3, 41.2, 2, "48% C 2s, 22% C 2p"], [25.1, 45.5, 2, "54% C 2s, 22% C 2p"], [29.1, 71.9, 2, "74% O 2s"], [31.9, 70.1, 4, "57% O 2s"], [280.9, 435.5, 10, "99% C 1s", "DFT's"], [522.7, 793.8, 6, "100% O 1s", "DFT's"]], "BEB_cross_section_Å²": {"10 eV": 0.217, "12 eV": 1.13, "15 eV": 3.08, "20 eV": 7.56, "30 eV": 14.2, "50 eV": 19.9, "70 eV": 21.3, "100 eV": 21.0, "200 eV": 16.9, "500 eV": 10.1, "1000 eV": 6.15}, "its_peak": {"eV": 78, "Å²": 21.4}, "BEB_rate_coefficient_for_Maxwellian_electrons_m³_per_s": {"kT = 2 eV": 5.8e-16, "kT = 3 eV": 4.5e-15, "kT = 5 eV": 2.8e-14, "kT = 10 eV": 1.4e-13}, "agreement": "Its first level, at 9.22 eV, is 3% above ωB97M-V's vertical ionisation energy. Its peak is 15% above that on Hartree–Fock's levels, and its rate at kT = 3 eV is 19% above theirs."}, "in_ωB97M-V": {"dipole_moment_D": 3.93, "mean_polarisability_Å³": 16.9}, "atoms_in_ωB97X-D3(BJ)_Å": "Sn 0.000 0.000 0.000; O 0.162 1.692 1.028; H 0.411 1.614 1.955; C -1.489 -1.566 3.873; C -0.484 -1.237 2.798; O -0.979 -1.001 1.646; C 0.888 -1.229 3.109; C 1.925 -1.087 2.170; C 3.356 -1.267 2.609; O 1.766 -0.829 0.931; H -2.074 -2.442 3.554; H -1.020 -1.770 4.843; H -2.192 -0.724 3.970; H 1.170 -1.447 4.139; H 3.917 -0.348 2.376; H 3.446 -1.494 3.679; H 3.807 -2.081 2.021", "run_times": ["ωB97X-D3(BJ) relaxations of a neutral species, with its vibrations, and its single points in four functionals and with spin–orbit coupling, and its ions at that structure, its Hartree–Fock orbitals and its dipole in small fields, in PySCF (17 atoms): 1,075 s on 8 vCPUs (AMD EPYC).", "ωB97X-D3(BJ) single points of a neutral and its cation, with the neutral's Hartree–Fock orbitals and G0W0 levels, in PySCF (17 atoms): 130 s on 8 vCPUs (Intel Xeon)."]}